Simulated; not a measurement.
{"formula": "Li5MnOF5", "space_group": "P-6m2", "property": "band gap", "method": {"name": "HSE06, without phonons or spin–orbit coupling", "program": "dft", "known_error": "In our tests on 44 magnetic insulators of 3d metals, HSE06 missed the measured gap, mostly an edge of absorption, by 0.7 eV on average, and was usually too wide."}, "notes": ["Whether the gap is direct is judged in the zone of the magnetic cell, which is 4 times as large as the crystal's primitive cell and folds its bands.", "Excitations within a partly filled d shell can absorb light far below this gap.", "The remaining notes are on the crystal's structure and ground state.", "r²SCAN+U can choose the wrong magnetic order, or give one to a crystal that really has none."], "caution": "The crystal's structure or ground state is in some doubt; see the notes after the results.", "structure": {"cell": {"a": 3.396, "c": 12.382}, "sites": [["Li", "1a", 0, 0, 0], ["Li", "2g", 0, 0, 0.3194], ["Li", "2h", "1/3", "2/3", 0.1573], ["Mn", "1d", "1/3", "2/3", 0.5], ["O", "1b", 0, 0, 0.5], ["F", "1c", "1/3", "2/3", 0], ["F", "2g", 0, 0, 0.1583], ["F", "2h", "1/3", "2/3", 0.3145]], "relaxed_in": "r²SCAN+U (U = 1.7 eV on Mn)", "starting_structure": "a calculated one from the Materials Project"}, "values": {"band_gap_eV": 3.58, "gap_type": "indirect", "least_direct_gap_eV": 3.83, "sizes_of_the_largest_moments_within_atomic_spheres_μB": {"Mn": 3.92}}, "ground_state": {"method": "r²SCAN+U", "program": "dft", "energy_above_hull_meV_per_atom": 65, "band_gap_eV": 2.59, "magnetic_order": "antiferromagnetic"}, "notes_on_the_results": {"notes": ["The remaining notes are on the crystal's structure and ground state.", "The crystal's relaxation moved far from the starting structure.", "The crystal's relaxation began in space group P3m1 with 12 atoms in the primitive cell, and ended within 0.03 Å of the higher symmetry of space group P-6m2.", "A non-collinear magnetic order, of which none was calculated, is likely to be lower.", "In its magnetic order, a distortion strains the crystal by up to 0.4% and shifts atoms by up to 0.09 Å, which is averaged out in the structure that is given."]}, "run_times": {"this_property": ["HSE06 single point with band energies (48 atoms, 18 k-points, bands at 4 k-points, spin-polarised): 2.2 min on 16 vCPUs (Intel Xeon)."]}}